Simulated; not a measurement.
{"formula": "Ba2ZrO4", "space_group": "I4/mmm", "property": "point defect", "of": {"defect": "O vacancy", "site": ["O", "4e", 0, 0, 0.1572]}, "method": {"name": "HSE06 supercell at one k-point, with the atoms held where r²SCAN left them after a search in PBEsol, and corrected for its size", "program": "VASP 6.6.1, with our DFT code for the band gap and the permittivities, and pydefect 0.10.1 for the correction", "known_error": "Seven anion vacancies' levels were 0.5 eV from measured ones on average."}, "notes": ["The remaining notes are on the crystal's structure and ground state.", "The gap in r²SCAN is typically 20 to 30% too narrow, by our tests."], "caution": "Some of these results are doubtful; see the notes after them.", "values": {"host_band_gap_eV": 4.6, "stable_charges": [2, 1, 0], "further_charges_may_be_stable": true, "transition_levels": [{"charges": "+2/+1", "above_valence_band_eV": 2.97, "below_conduction_band_eV": 1.63}, {"charges": "+1/0", "above_valence_band_eV": 4.1, "below_conduction_band_eV": 0.5}]}, "structure": {"cell": {"a": 4.196, "c": 13.474}, "sites": [["Ba", "4e", 0, 0, 0.3527], ["Zr", "2a", 0, 0, 0], ["O", "4c", 0, 0.5, 0], ["O", "4e", 0, 0, 0.1572]], "relaxed_in": "r²SCAN", "starting_structure": "a calculated one from the Materials Project"}, "ground_state": {"method": "r²SCAN", "program": "our DFT code", "energy_above_hull_meV_per_atom": 0, "magnetic_order": "none"}, "notes_on_the_results": {"notes": ["Charges from +2 to 0 were calculated, in a supercell of 63 atoms whose images lie 11.2 Å apart. There, at one mean-value k-point, away from Γ, VASP relaxed six defect structures with PBEsol, and then, with r²SCAN, the best at each charge that the defect held. A relaxation stops, often at its first step in the second functional, once it is predicted to gain under 4 meV more in the first or 8 meV in the second, and that gain is counted. One that runs out of steps may have up to 50 meV left. The size correction (after Kumagai and Oba) uses a static permittivity of 20 to 44 by axis. Of two sites it is on the one that is lowest at a charge of +2, by 0.45 eV in PBEsol. Its other charges were started only there, and on another site its levels may differ.", "VASP then ran HSE06 on three of the defect's structures and on the perfect cell, with the atoms held. Those are the states that were stable in r²SCAN or might become so, and the hybrid hasn't tested any other charge. The valence-band top is the perfect cell's highest level, moved by r²SCAN's step from its k-point to the true top, and the gap of 4.6 eV is HSE06's by our DFT code.", "As the Fermi level rises through the gap, the defect's charge goes from +2 to +1, then 0. (+2/+1) lies 2.97 eV above the valence-band top and 1.63 eV below the conduction-band bottom. (+1/0) lies 4.10 eV above the valence-band top and 0.50 eV below the conduction-band bottom. No negative state was found to be stable in the gap.", "Counting from the valence-band top, the study from r²SCAN's energies, in the same gap, has (+2/+1) at 2.94 eV; (+1/0) at 4.18 eV.", "At a charge of +2, its nearest Zr (at first 2.12 Å away) moves about 0.2 Å outwards. At a charge of +1, with one unpaired electron and 75% of the atoms' spin on five Ba and one Zr, its nearest Zr (at first 2.12 Å away) moves about 0.15 Å outwards. At a charge of 0, its nearest Zr (at first 2.12 Å away) moves about 0.1 Å outwards.", "No run was made at a negative charge, since the search stops where PBEsol shows no level of the defect's own for more electrons, so such a state isn't ruled out.", "HSE06 often makes so wide a gap too narrow, by a few tenths of an eV or, in the widest, by over 2 eV, so levels may lie further from one edge or both than is given, and one just inside the true gap may be missed."]}, "run_times": {"this_property": ["Our DFT code, r²SCAN single point (7 atoms, 72 k-points): 6 s on 4 vCPUs (AMD EPYC).", "Our DFT code, HSE06 single point with band energies (7 atoms, 75 k-points, bands at 3 k-points): 19 s on 16 vCPUs (AMD EPYC).", "Our DFT code, r²SCAN single point with band energies (7 atoms, 147 k-points, bands at 4 k-points): 6 s on 4 vCPUs (AMD EPYC).", "Our DFT code, r²SCAN DFPT Γ-point phonons, permittivity and Born charges with their ground state (7 atoms, 72 k-points, 72-point k-mesh for the density and further k-points of its own for the field's response): 48 s on 4 vCPUs (Intel Xeon Platinum 8259CL).", "pydefect, finite-size charge corrections, 9 runs: 2 to 3 s each on 4 vCPUs, summing to 21 s.", "Its runs, timed or not, include those on the perfect crystal, and the semilocal search for the defect's structures."]}}